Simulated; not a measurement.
{"step": "TaF5* → TaF4* + F*", "covered_by": "Cl*, 12 in the cell, or 7.9 a nm²", "face": "TaSi₂(10-12)", "about": "Part of a network of reactions for the thermal atomic layer deposition of TaSi2 on itself. The slab was cut from the crystal at rev-vdW-DF2's lattice (a = 4.800, c = 6.586 Å), and is 7.6 Å thick, with its lowest 52% of atoms held and Si outermost. In rev-vdW-DF2 it had the lowest surface energy of 24 endings of 6 low-index faces that aren't polar, each in its smallest cell, at chemical potentials midway between those of the film's equilibria with its two neighbouring solids. In rev-vdW-DF2's tests of this slab with Cl, CO and an adatom, a finer k-mesh than the energies' moved an energy of adsorption by up to 0.009 eV (0.6%), a wider cell (where the site was the same) by 0.01 eV (0.7%), and more held layers by 0.06 eV (3.8%), where the percentages are of those energies' mean size.", "method": "Plane-wave PAW DFT in our DFT code. rev-vdW-DF2 made the structures and vibrations, from starts that learned potentials proposed, and r²SCAN+rVV10, optB88-vdW and RPBE are single points on those structures. optB88-vdW is close kin to rev-vdW-DF2, so their agreement shows little. RPBE has no dispersion, so it binds large fragments too weakly, to the slab and to each other. A star marks what is adsorbed. Energies are electronic, with no zero-point energy unless they say so. PET-MAD ran with D3 dispersion. The slab is Ta27Si60, with its lowest 45 atoms held, in a cell of 1.53 nm² by 25 Å, with a dipole correction. Its k-mesh is 2×2 shifted for structures and 3×3 shifted for energies, which are extrapolated from a Gaussian smearing of 0.2 eV. Each energy had a search for lower electronic states. rev-vdW-DF2's also tested for a magnet, and the other methods have spin only where it found one. In a bond or a structure the slab's atoms are marked (s) and the layer's (l), and z is from the slab's highest atom under the layer alone. Atoms count as bonded within 1.22 times the sum of their covalent radii plus 0.1 Å, and hollows of different stacking aren't told apart. Wavenumbers are with the slab held still, so by the reduced mass the stretch of a bond to one of its atoms is too low, by up to about half where that atom is much the lighter. The layer is held still too, so the stretch of a heavy atom's bond to one of its light atoms can be several times too low. The layer's copies are spectators, and whatever the equation names is added to them. Every structure has that same count, which stay whole on the slab but are arranged anew, and its energy is taken against the layer alone, as its own search arranged it, which needn't be the lowest way. What is added can squeeze the spectators into the rest of a small cell, which can cost more than on a wide face at this coverage. Only a metal atom that is added, bare or in a complex, may bond to spectators, and not if one of its ligands is their like. Any other bond to one counts as another species, and so as another step. Whether such a layer would form, or last at a process's temperature, isn't tested here. Each reactant and product is at its lowest found, in a cell of its own with the whole layer. But TaF5* was sought by landing the free molecule, so a lower form may lie behind a barrier. A path may pass through such a form, and the values still count from the given one.", "the_layer_alone_in_rev-vdW-DF2": {"copies_by_their_bonds": {"Cl to 1 Si and 1 Ta": 6, "Cl to 1 Si": 5, "Cl to 2 Ta": 1}, "it_rebuilds_the_face": "It moves atoms of the slab by up to about 1.3 Å."}, "search": "The learned potential PET-MAD began 18 scans and 40 guesses with the bonds half made, tried tops in 64 further arrangements of the spectators, and refined the lowest. DFT tried 3 of its lowest paths, and a lower one may exist. Moves between sites, of the spectators too, are taken to be faster than the step.", "known_errors": ["Against 15 barriers of small molecules on Ru, Rh, Ir and NiAl, derived from measurements (three are those of functionals that match molecular beams, one of them RPBE), the mean absolute error was 0.41 eV (46% of the mean size) in rev-vdW-DF2, 0.50 (55%) in r²SCAN+rVV10, 0.35 (39%) in optB88-vdW and 0.16 (18%) in RPBE. On average rev-vdW-DF2 put the 7 from the gas 0.56 eV (77%) too low, the 5 splittings on the surface 0.29 eV (31%) too low and the 3 recombinations 0.28 eV (22%) too high. In rev-vdW-DF2, 29 differences between them of over 0.2 eV (0.87 on average) were 58% off, and 86% had the right sign. So rev-vdW-DF2 missed our pass mark (0.2 eV and 25%, with differences under 50% off and 85% right in sign). RPBE met it. Trends between faces are barely tested. No measured case had a halogen, a precursor or a large ligand, or was on Mo or a silicide.", "In all 26 whole reactions that were checked against tabulated enthalpies (of metal halides, carbonyls and RuO₄), all four methods put the way from the gaseous precursor to the film too far uphill, by a mean 1.6 to 1.9 eV a molecule (47% to 57% of the mean size). Their spread doesn't show this error, and how it's shared among the steps is unknown.", "That check is of clean faces. Among spectators only two values were checked, water's binding among O on Ru and CO's barrier to burning among O on Rh (with 0.44 of a layer, against the measured 0.5), and the mean absolute error was 0.18 eV (20% of the mean size) in rev-vdW-DF2, 0.33 (37%) in r²SCAN+rVV10, 0.18 (21%) in optB88-vdW and 0.27 (30%) in RPBE. These are too few for a pass.", "A lower arrangement may exist. A fragment that is no step's reactant has seldom had such a start.", "Of 161 random states and tops on covered faces, a search twice as long from another seed found one lower by over 0.1 eV for 29 (18%), by 1.12 eV at most, and only a higher one for 25. It found one for 1 of the 2 that had none.", "In 14 random cases with no spin in the narrower cells, VASP's r²SCAN+rVV10 gave the saddles' heights over their two ends within 0.008 eV of this program's on average (1.0% of their mean size), and 0.04 eV at worst."], "outcome": "The top is a saddle that was converged on DFT's forces, with a negative curvature along its mode. DFT relaxations from its two sides gave the structures before and after it. Those could stop at 0.05 eV/Å, so either may be a shelf and no true minimum.", "top_above_the_reactants_eV": {"covered": {"r²SCAN+rVV10": 1.8, "optB88-vdW": 1.74, "RPBE": 2.57}, "clean": {"rev-vdW-DF2": 0.41, "r²SCAN+rVV10": 0.42, "optB88-vdW": 0.45, "RPBE": 0.64}}, "top_above_the_free_molecule_eV": {"covered": {"r²SCAN+rVV10": 1.21, "optB88-vdW": 1.15, "RPBE": 2.85, "signs": "agree"}, "clean": {"rev-vdW-DF2": -0.31, "r²SCAN+rVV10": -0.5, "optB88-vdW": -0.41, "RPBE": 0.7}}, "rise_of_the_top_from_the_clean_face_eV": {"r²SCAN+rVV10": 1.71, "optB88-vdW": 1.56, "RPBE": 2.15, "signs": "agree"}, "rates": {"about": "By transition-state theory, at kT/h over the highest in free energy of the top and the two sides, with no tunnelling, diffusion or count of equivalent paths. Where two fragments meet, a constant is per site, and is to be multiplied by both coverages. The adsorbate's atoms vibrate harmonically on a rigid slab, with imaginary modes and those under 50 cm⁻¹ raised to that, which understates the entropy of what is loosely bound. They leave out the layer's own vibrations and the entropy of its arrangements. The products apart have no energy here, so no rise to them is counted.", "°C": [200, 300, 400], "forward": {"rev-vdW-DF2_zero_point_change_to_the_top_eV": 0.0, "rev-vdW-DF2_prefactor_over_the_top_at_300_°C_per_s": "2.3e+11", "log10_rate_constant_per_s": {"rev-vdW-DF2": [-7.7, -4.4, -2.0], "r²SCAN+rVV10": [-7.8, -4.4, -2.1], "optB88-vdW": [-7.1, -3.9, -1.7], "RPBE": [-16.0, -11.2, -7.8], "range": [8.9, 7.3, 6.1], "range_without_RPBE": [0.7, 0.5, 0.4]}}, "from_the_gas": {"about": "Of an ideal gas that is trapped at every collision, and then either leaves or takes this step, on 15 sites a nm². It assumes a free way to where the path begins, which may be a ready hole in the layer, so the real chance may be orders of magnitude lower.", "collisions_per_site_and_s_at_10_Pa": [4900.0, 4400.0, 4100.0], "log10_chance_per_collision_if_the_way_in_is_free": {"rev-vdW-DF2": [-20.1, -17.4, -15.4], "r²SCAN+rVV10": [-18.5, -16.1, -14.3], "optB88-vdW": [-17.9, -15.6, -13.9], "RPBE": [-36.0, -30.5, -26.6], "range": [18.1, 14.9, 12.7], "range_without_RPBE": [2.2, 1.8, 1.5]}}}, "in_rev-vdW-DF2": {"apart": {"TaF5*": "it lies clear of the slab; Ta to a spectator's Cl"}, "along_the_path": {"before": {"eV_against_the_top_on_the_structures_mesh": -0.55, "parting_Ta1–F3_Å": 1.92, "bonded": "Ta to 1 Si; F to 1 Ta"}, "top": {"eV_against_the_top_on_the_structures_mesh": 0.0, "parting_Ta1–F3_Å": 2.59, "bonded": "Ta to 1 Si; F to 1 Si; F to 1 Ta; Ta to a spectator's Cl"}, "after": {"eV_against_the_top_on_the_structures_mesh": -0.35, "parting_Ta1–F3_Å": 3.72, "bonded": "Ta to 1 Si; F to 1 Si; F to 1 Ta; Ta to a spectator's Cl"}}, "at_the_top": {"bonds_to_the_slab_Å": {"Ta1–Si(s)": [2.76], "F3–Si(s)": [1.75], "F4–Ta(s)": [2.34]}, "own_bonds_Å": {"Ta1–F2": 1.85, "Ta1–F3": 2.59, "Ta1–F4": 1.97, "Ta1–F5": 1.86, "Ta1–F6": 1.85}, "bader_charge_e": -0.6, "bader_charges_e": {"Ta1": 2.77, "F2": -0.58, "F3": -0.86, "F4": -0.73, "F5": -0.59, "F6": -0.61}, "work_function_eV": {"the_layer_alone": 5.36, "with_it": 5.59}, "wavenumbers_cm-1": "51i 39 61 97 124 157 170 185 193 214 233 253 276 430 512 655 669 689", "to_the_nearest_spectators_Å": ["Ta1–Cl(l) 3.01", "F3–Cl(l) 2.71", "F6–Cl(l) 2.89"], "structure_Å": "Ta1 0.00 0.00 2.37; F2 0.91 -1.25 3.38; F3 1.44 -1.70 1.05; F4 1.27 1.10 1.36; F5 0.04 1.38 3.62; F6 -1.66 -0.59 2.95; Si(s) -0.99 -0.21 -0.20; Si(s) 2.19 -2.08 -0.49; Ta(s) 1.31 0.98 -0.98; Cl(l) -1.69 2.37 1.61; Cl(l) 1.88 -4.26 0.26; Cl(l) -3.51 -1.04 0.77"}}, "notes": ["TaF5* is bound differently on the clean face (Ta to 1 Si; F to 1 Ta), so the two faces' values are of unlike states.", "In RPBE the reactant lies above the free molecule at this structure, so barriers and rates from that state mean little there."], "doubts": ["Some of these results are doubtful; see the notes after them."], "notes_on_the_results": {"doubts": ["TaF5*, with the layer, moves an atom of the slab by about 1.29 Å, so it doesn't simply lie on the face as that was cut.", "The top, with the layer, moves an atom of the slab by about 1.42 Å, so it doesn't simply lie on the face as that was cut."]}, "run_times": ["a search for a fragment's layers with the learned potential PET-MAD (108 atoms): 3,490 s on 16 vCPUs (AMD EPYC).", "anneals by molecular dynamics, and relaxations with a learned potential, and not DFT (99 atoms): 97 s on one shared H100.", "relaxations with a learned potential, and not DFT (99 atoms): 2 s on one shared H100.", "rev-vdW-DF2 relaxation of a slab in our DFT code, 5 runs (99 atoms): 101 to 221 s each on 16 vCPUs (AMD EPYC).", "rev-vdW-DF2 single point on a slab in our DFT code, with a search for lower electronic states, 3 runs (99 to 105 atoms): 71 to 728 s each on 16 vCPUs (AMD EPYC, Intel Xeon).", "a search for a fragment's poses with the learned potential PET-MAD (93 atoms): 420 s on 16 vCPUs (AMD EPYC).", "a search for a step's saddles with the learned potential PET-MAD, 2 runs (93 to 105 atoms): 500 to 1,525 s each on 16 vCPUs (AMD EPYC, Intel Xeon).", "a search for a fragment's poses among spectators with the learned potential PET-MAD (105 atoms): 1,456 s on 16 vCPUs (AMD EPYC).", "rev-vdW-DF2 search for a saddle and its ends in our DFT code, with the learned potential PET-MAD choosing the steps (105 atoms): 1,975 s on 16 vCPUs (Intel Xeon).", "r²SCAN+rVV10 single point on a slab in our DFT code, with a search for lower electronic states, 2 runs (99 to 105 atoms): 283 to 331 s each on 16 vCPUs (AMD EPYC, Intel Xeon).", "optB88-vdW single point on a slab in our DFT code, with a search for lower electronic states, 2 runs (99 to 105 atoms): 110 to 118 s each on 16 vCPUs (AMD EPYC, Intel Xeon).", "RPBE single point on a slab in our DFT code, with a search for lower electronic states, 2 runs (99 to 105 atoms): 57 to 108 s each on 16 vCPUs (AMD EPYC).", "rev-vdW-DF2 force constants of an adsorbate by finite differences in our DFT code (105 atoms): 1,556 s on 16 vCPUs (Intel Xeon)."]}